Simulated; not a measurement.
{"formula": "Sr2RuH6", "space_group": "Fm-3m", "property": "band gap", "method": {"name": "HSE06, without phonons or spin–orbit coupling, but for the values that name the coupling", "program": "dft"}, "notes": ["If this gap lies between the filled and the empty d levels of Ru, excitations within that shell can absorb light far below it."], "structure": {"cell": {"a": 7.591}, "sites": [["Sr", "8c", 0.25, 0.25, 0.25], ["Ru", "4a", 0, 0, 0], ["H", "24e", 0.2261, 0, 0]], "relaxed_in": "r²SCAN", "starting_structure": "a measured one from the Crystallography Open Database"}, "values": {"band_gap_eV": 3.64, "gap_type": "indirect", "valence_top_at": "Γ", "conduction_bottom_at": "X", "least_direct_gap_eV": 3.69, "least_direct_gap_at": "X", "band_gap_with_spin_orbit_eV": 3.56}, "ground_state": {"method": "r²SCAN", "program": "dft", "energy_above_hull_meV_per_atom": 0, "band_gap_eV": 2.57, "magnetic_order": "none"}, "notes_on_the_results": {"notes": ["The gap with spin–orbit coupling is HSE06's, less the 0.08 eV that the coupling takes from the gap in r²SCAN on this structure."], "on_the_method": {"known_error": "In our tests on 13 compounds of Ru, Rh or Os without moments, to which it gave under 2.3 eV, HSE06's gap was always wider than the measured one, by 0.35 eV on average."}}, "run_times": {"this_property": ["HSE06 single point with band energies (9 atoms, 5×5×5 k-mesh, bands at 3 k-points): 8 s on 16 vCPUs (AMD EPYC).", "r²SCAN+SOC single point with band energies (9 atoms, 5×5×5 k-mesh, with a search for the band edges over many further k-points): 5 s on 16 vCPUs (AMD EPYC).", "Together these used 3.5 vCPU-minutes.", "Of these, the runs added for a study of the band edges with spin–orbit coupling (methods run: r²SCAN+SOC) used 80 vCPU-seconds.", "A calculation may also rest on runs that weren't added for it."]}}